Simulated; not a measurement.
{"material": "amorphous Si₇₀B₁₅Y₁₅ oxide", "nominal_atomic_percent": {"B": 5.26, "O": 64.91, "Si": 24.56, "Y": 5.26}, "how_its_cells_were_made": "The learned potential PET-MAD-S 1.6 cooled 6 melts of about 98 atoms (starting temperature 4100 to 4500 K) at 110 to 120 K/ps, with its pressure corrected to DFT's, to 45% of their starting temperature, and then to 300 K in a few ps. VASP, in r²SCAN+rVV10 without spin, then relaxed each glass's atoms and volume at 0 K. Springs kept the hot anions from pairing. So fast a quench leaves more disorder than a real glass has, and the composition may really crystallise or unmix.", "cell": "Number 3 of 6. One cell's values scatter about the glass's.", "atoms_in_the_cell": {"B": 5, "O": 63, "Si": 24, "Y": 5}, "structure": {"method": "A learned potential's quench, last relaxed in r²SCAN+rVV10 by our DFT code.", "cubic_cell_side_angstrom": 11.153, "positions_angstrom": {"B": [[10.84, 2.76, 1.96], [6.05, 0.31, 3.66], [1.82, 10.73, 2.69], [3.3, 7.05, 6.99], [4.02, 9.12, 6.02]], "O": [[5.83, 3.31, 2.01], [1.68, 6.01, 0.21], [6.36, 10.16, 3.98], [10.08, 1.29, 7.97], [5.28, 8.91, 9.25], [4.5, 10.04, 6.88], [6.38, 1.32, 4.5], [6.82, 7.95, 2.58], [4.77, 0.37, 8.97], [8.33, 4.92, 7.31], [1.99, 7.43, 7.06], [2.15, 2.34, 4.03], [8.03, 10.36, 2.05], [11.02, 5.86, 3.14], [7.11, 7.58, 10.74], [11.13, 6.42, 5.74], [5.02, 8.4, 0.71], [1.29, 0.22, 7.48], [8.74, 8.71, 4.0], [2.27, 3.94, 9.83], [3.54, 4.22, 0.94], [6.86, 10.18, 10.91], [1.87, 7.31, 4.13], [7.2, 1.43, 0.66], [4.16, 5.75, 10.14], [6.32, 5.84, 8.69], [10.66, 7.78, 7.93], [3.75, 5.9, 7.58], [10.77, 2.02, 3.11], [3.94, 4.3, 3.51], [0.13, 1.64, 5.61], [0.97, 2.88, 7.77], [0.33, 9.82, 9.4], [0.89, 3.23, 1.46], [3.36, 9.46, 4.89], [9.37, 0.28, 11.15], [2.83, 9.78, 8.92], [9.18, 6.56, 1.03], [1.74, 4.79, 4.83], [2.18, 9.4, 2.56], [10.84, 3.83, 9.96], [9.15, 9.92, 8.16], [8.07, 2.92, 5.67], [0.73, 5.45, 8.16], [4.2, 7.77, 3.12], [5.46, 0.64, 2.47], [5.92, 2.05, 6.92], [9.73, 3.22, 1.29], [7.57, 3.64, 9.58], [4.21, 7.79, 6.33], [1.09, 11.08, 3.82], [1.62, 0.89, 9.96], [2.17, 0.48, 1.78], [8.81, 5.94, 9.68], [4.7, 1.85, 0.2], [7.83, 1.0, 9.02], [3.67, 3.29, 5.91], [6.03, 4.51, 6.05], [8.09, 5.39, 4.66], [4.8, 3.77, 8.32], [5.39, 5.9, 1.83], [9.58, 8.35, 10.27], [8.0, 0.4, 6.47]], "Si": [[5.33, 7.52, 2.03], [7.96, 11.05, 0.59], [7.75, 5.05, 8.82], [4.78, 5.41, 8.7], [5.77, 1.81, 1.39], [4.37, 10.07, 8.51], [0.76, 1.48, 4.12], [6.05, 8.8, 10.66], [5.04, 3.43, 6.71], [2.86, 5.1, 10.87], [1.56, 10.78, 9.0], [0.53, 6.75, 7.24], [4.69, 4.47, 2.1], [7.68, 4.49, 5.87], [8.75, 0.3, 7.92], [0.88, 4.02, 8.9], [8.65, 7.13, 10.76], [2.87, 8.48, 3.68], [10.23, 8.98, 8.93], [0.36, 1.5, 7.19], [2.86, 3.68, 4.55], [7.15, 1.62, 5.88], [0.86, 6.08, 4.4], [7.53, 9.34, 3.21]], "Y": [[8.94, 6.72, 3.31], [2.44, 1.96, 0.4], [10.97, 5.13, 0.84], [5.94, 1.95, 9.43], [9.27, 2.31, 10.4]]}}, "density": {"method": "The volume that VASP's r²SCAN+rVV10 gave after the learned potential's quench.", "known_error": "It was 4% from the measured density (root mean square) in 45 oxide glasses and dense films.", "g_per_cm3": 2.61}, "thermal_conductivity": {"method": "Calculated by the harmonic theory of Allen and Feldman, in r²SCAN+rVV10 without spin, by our plane-wave PAW DFT code. That relaxed the cell's atoms again at its volume, to 0.003 eV/Å, and found its force constants by perturbation theory, at 500 eV and Γ. They were interpolated to 4×4×4 wavevectors, with the long-ranged forces of the Born charges. A mode's diffusivity sums its couplings to the others by the heat flux, and we gave that sum's delta function a Gaussian's standard deviation of 1.5 meV, which is four spacings of the lower half of the modes. The modes have Bose–Einstein statistics, and the structure is frozen at every temperature. Anharmonicity, the long free paths of sound waves, any electrons' heat and a film's interfaces are left out.", "known_error": "It usually reads low, and it failed its check on films. For about 55 bulk oxide glasses at room temperature, it gave a median 0.8 of the measured value, and 0.65 to 1.1 for eight in ten. About a quarter of those were measured as diffusivities, which we multiplied by our own heat capacities. For 19 oxide and nitride films the median was 0.8 too, but that range was 0.5 to 1.6, and it predicted the changes between one laboratory's films no better than assuming none. In–Zn and In–Ga–Zn oxides read 0.45 to 0.75, and no oxide of Hf or Zr could be checked. Other temperatures are nearly unchecked, and the cold values can be much lower still, as Si₃N₄'s was at 100 K.", "at_300_k_w_per_m_k": 0.736, "along_x_y_and_z_at_300_k_w_per_m_k": [0.649, 0.834, 0.726], "by_temperature_w_per_m_k": {"100 K": 0.383, "150 K": 0.52, "200 K": 0.615, "250 K": 0.684, "300 K": 0.736, "400 K": 0.809, "500 K": 0.856, "600 K": 0.888}}, "dielectric_response": {"method": "Perturbation theory in r²SCAN+rVV10 by our DFT code, on a shifted 2×2×2 mesh, with the ions' part from the harmonic modes at Γ. One soft mode can dominate that part in a cell.", "known_error": "These weren't themselves checked against measurements. In 356 oxide cells both constants were a median 2% above those of a method in VASP, whose static constant erred by about 25% against measured oxides. That one was 1.6 to 1.8 times too high for five of nine films with much La or Zr, and only 0.4 to 0.6 of the four highest measured constants, those of Nb₂O₅, SrTa₂O₆, LaLuO₃ and a bismuth borate.", "electronic_dielectric_constant": 2.36, "static_dielectric_constant": 4.95, "mean_born_charges_e": {"B": 2.21, "O": -1.69, "Si": 3.27, "Y": 3.44}}, "run_times": ["r²SCAN+rVV10 relaxation, perturbation theory with a field and Allen–Feldman sums in our DFT code (97 atoms): 478 s on 16 vCPUs (AMD EPYC)."]}